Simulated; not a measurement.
{"material": "amorphous C₉₁H₉ at 3.464 g/cm³", "nominal_atomic_percent": {"C": 91.0, "H": 9.0}, "how_its_cells_were_made": "Learned potentials (NEPs) cooled 6 melts of about 110 atoms (starting temperature 4000 K) at 35 to 140 K/ps, at the stated density. Of several coolings of each, the amorphous one of lowest energy was annealed by the learned potential PET-MAD. The amorphous ones were 6 from NEP89. VASP, in r²SCAN+rVV10 without spin, then relaxed each glass's atoms at 0 K. Springs hindered gas molecules from forming while it was hot. The density is an input. So fast a quench leaves far more dangling bonds than a real film has, and the composition may really crystallise or unmix.", "cell": "Number 6 of 6. One cell's values scatter about the glass's.", "atoms_in_the_cell": {"C": 100, "H": 10}, "structure": {"method": "A learned potential's quench, last relaxed in r²SCAN+rVV10 by our DFT code.", "cubic_cell_side_angstrom": 8.342, "positions_angstrom": {"C": [[0.18, 4.21, 5.55], [4.7, 7.78, 4.72], [4.2, 1.76, 5.34], [8.25, 4.09, 2.03], [0.81, 6.56, 1.07], [8.34, 0.42, 6.67], [5.02, 4.66, 2.52], [1.97, 2.5, 6.95], [0.4, 5.61, 5.22], [7.24, 6.71, 3.77], [7.75, 6.46, 5.93], [4.05, 6.9, 6.88], [5.84, 4.52, 1.27], [0.32, 4.02, 7.01], [1.82, 7.22, 7.3], [6.07, 8.19, 2.12], [3.79, 1.5, 1.49], [0.5, 2.59, 7.16], [2.66, 3.29, 2.92], [2.76, 4.91, 1.26], [5.7, 1.68, 4.91], [7.84, 6.3, 7.35], [1.89, 5.81, 5.46], [5.98, 0.23, 5.11], [6.77, 2.38, 5.83], [0.88, 6.2, 7.9], [1.28, 7.95, 4.91], [1.62, 2.46, 2.18], [6.63, 6.83, 2.45], [5.11, 7.78, 1.08], [7.58, 6.37, 1.31], [2.33, 6.51, 3.14], [6.99, 0.99, 1.92], [2.25, 1.16, 6.48], [1.84, 1.03, 4.97], [6.42, 2.41, 0.0], [4.04, 5.43, 4.89], [6.43, 6.0, 4.8], [3.88, 5.52, 6.43], [8.18, 1.81, 6.06], [8.0, 0.73, 3.07], [5.05, 5.42, 0.24], [7.28, 4.91, 1.22], [3.67, 5.95, 0.72], [5.36, 7.32, 7.15], [6.1, 8.29, 6.65], [3.99, 3.17, 5.72], [1.28, 0.83, 0.44], [1.73, 5.73, 2.01], [7.32, 1.35, 0.39], [5.19, 6.13, 2.78], [5.8, 3.02, 1.18], [5.39, 3.84, 3.68], [3.65, 7.78, 5.87], [4.95, 4.85, 7.2], [3.66, 3.97, 2.02], [7.31, 8.19, 4.36], [1.38, 0.3, 7.37], [8.24, 7.89, 5.49], [4.47, 0.63, 0.56], [3.71, 0.85, 6.44], [0.83, 2.08, 4.73], [0.22, 6.04, 3.8], [4.75, 3.4, 7.04], [6.08, 2.73, 7.09], [2.35, 1.7, 1.07], [4.33, 2.84, 1.16], [1.14, 7.21, 3.6], [2.65, 5.47, 4.23], [3.99, 2.7, 8.08], [3.21, 1.15, 4.34], [1.91, 4.03, 0.39], [4.67, 4.15, 4.83], [1.43, 4.83, 7.6], [6.5, 2.33, 2.37], [7.16, 3.7, 5.34], [0.3, 2.04, 0.25], [4.24, 6.85, 1.87], [3.75, 0.05, 3.78], [0.64, 8.15, 2.62], [2.56, 2.78, 8.25], [0.94, 8.04, 1.33], [3.26, 7.54, 2.7], [0.81, 4.94, 2.88], [4.25, 1.23, 7.74], [2.47, 4.92, 6.51], [0.39, 2.03, 3.28], [6.19, 4.53, 4.8], [5.59, 2.37, 3.53], [1.87, 4.23, 3.74], [2.17, 7.19, 5.81], [5.71, 6.83, 0.08], [7.7, 3.04, 2.89], [2.5, 3.5, 5.97], [5.03, 6.41, 4.33], [7.24, 0.18, 7.67], [3.14, 6.99, 8.05], [1.38, 3.46, 4.93], [7.14, 7.01, 0.01], [0.82, 3.26, 1.19]], "H": [[7.72, 4.34, 7.37], [3.15, 2.59, 3.59], [5.46, 0.17, 2.94], [2.67, 8.14, 2.05], [5.9, 5.12, 6.76], [4.65, 2.06, 3.17], [3.84, 1.2, 2.49], [7.49, 4.63, 0.22], [3.21, 7.91, 0.22], [7.44, 3.52, 3.8]]}}, "density": {"method": "It's an input.", "g_per_cm3": 3.46}, "pressure": {"method": "The static pressure at that density, in r²SCAN+rVV10 by our DFT code.", "known_error": "It was within 1.5 GPa of VASP's in 19 films. It depends on the quench, and isn't a prediction of a deposited film's stress.", "caution": "Some of these results are doubtful; see the notes after them.", "gpa": 40.8, "notes_on_the_results": {"caution": ["At this density the quenched network is strongly compressed, so the values below aren't those of a film that is free of stress."]}}, "thermal_conductivity": {"method": "Calculated by the harmonic theory of Allen and Feldman, in r²SCAN+rVV10 without spin, by our plane-wave PAW DFT code. That relaxed the cell's atoms again at its volume, to 0.003 eV/Å, and found its force constants by perturbation theory, at 500 eV and the k-point (¼, ¼, ¼). They were interpolated to 4×4×4 wavevectors. The long-ranged forces of the Born charges are left out in this cell, where the filled and empty levels at that k-point, which may be a defect's, lie within 0.5 eV, and the levels there are smeared by 0.05 eV. A mode's diffusivity sums its couplings to the others by the heat flux, and we gave that sum's delta function a Gaussian's standard deviation of 3.2 meV, which is four spacings of the lower half of the modes. The modes have Bose–Einstein statistics, and the structure is frozen at every temperature. Anharmonicity, the long free paths of sound waves, any electrons' heat and a film's interfaces are left out.", "known_error": "It failed its check, and can read far too low. For 17 films of silicon nitride, silicon and carbon at room temperature, it gave a median 0.7 of the measured value, and 0.4 to 1.0 for eight in ten. It told them apart no better than one constant does. Hydrogenated silicon came out at a third of the measured value, and a bulk diamond-like carbon at under a tenth. Three carbon films read 0.8 to 1.5 at room temperature, and 0.4 to 0.9 at 100 K.", "cautions": ["Some of these results are doubtful; see the notes after them."], "at_300_k_w_per_m_k": 2.62, "along_x_y_and_z_at_300_k_w_per_m_k": [2.39, 2.82, 2.64], "by_temperature_w_per_m_k": {"100 K": 0.49, "150 K": 1.02, "200 K": 1.58, "250 K": 2.13, "300 K": 2.62, "400 K": 3.4, "500 K": 3.93, "600 K": 4.3}, "notes_on_the_results": {"cautions": ["In this cell, halving or doubling the Gaussian changes the value at 300 K by 25%.", "In this cell, halving or doubling the Gaussian changes the value at 100 K by 65%."]}}, "run_times": ["r²SCAN+rVV10 relaxation, perturbation theory and Allen–Feldman sums in our DFT code (110 atoms): 254 s on 16 vCPUs (AMD EPYC)."]}